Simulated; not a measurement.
{"formula": "Tl3Mn2SnF9", "space_group": "P-3m1", "property": "Mössbauer parameters", "of": {"nucleus": "119Sn"}, "method": {"name": "r²SCAN", "program": "dft", "known_error": "In our tests its isomer shifts missed 27 measured ones by 0.12 mm/s on average, and its splittings were typically a quarter off, and too large for tin(II)."}, "notes": ["The parameters are for atoms at rest. Velocities are for the γ ray of 23.87 keV. They are calculated without the U, on the structure and in the magnetic order that r²SCAN+U gave. The splitting has the sign of eQVzz, for the excited level's tabulated quadrupole moment Q of −132 mb (Stone, IAEA, INDC(NDS)-0833, 2021).", "The hyperfine field rests on the calculated magnetic order, leaves out its orbital and dipolar parts, and isn't given as a value. At Sb in Pd₂MnSb it was 15% too large (Phys. Rev. C 13, OSTI 7362589).", "The isomer shift is against CaSnO₃ or SnO₂, from the density at the nucleus by a straight line that is fitted to the measured shifts of 27 sites. How well it ranks similar crystals hasn't been tested.", "Spin–orbit coupling is left out, which can move the gradients at and beside Tl and Sn. In our tests it moved some heavy elements' by next to nothing, and Bi's in Bi₂Se₃ by over half.", "The gradients are those of the magnetic state, whose order, uneven filling of the orbitals or slight distortion can give a site a gradient or an asymmetry that the structure's symmetry forbids.", "The remaining notes are on the crystal's structure and ground state.", "In our tests on five chlorides and bromides, the gap in r²SCAN with a U was up to 1.5 eV too narrow. We have tested no fluoride, whose gap may be several eV too narrow.", "With spin–orbit coupling a gap in r²SCAN+U is usually too narrow, so it needn't be nearer the real one than the gap without.", "r²SCAN+U can choose the wrong magnetic order, or give one to a crystal that really has none."], "structure": {"cell": {"a": 6.123, "c": 7.779}, "sites": [["Tl", "1a", 0, 0, 0], ["Tl", "2d", "1/3", "2/3", 0.3047], ["Mn", "2d", "1/3", "2/3", 0.8445], ["Sn", "1b", 0, 0, 0.5], ["F", "3e", 0.5, 0, 0], ["F", "6i", 0.1715, 0.8285, 0.6918]], "relaxed_in": "r²SCAN+U (U = 1.7 eV on Mn)", "starting_structure": "a calculated one from the Alexandria database"}, "values": {"sites": {"Sn": {"isomer_shift_mm_per_s": 4.42, "quadrupole_splitting_mm_per_s": 0.25, "Vzz_1e21_V_per_m2": -3.07, "asymmetry": 0, "Vzz_axis": "along c", "contact_hyperfine_field_T": null}}}, "ground_state": {"method": "r²SCAN+U", "program": "dft", "energy_above_hull_meV_per_atom": 59, "magnetic_order": "antiferromagnetic"}, "notes_on_the_results": {"notes": ["At Sn the calculation gives a contact hyperfine field of zero.", "By Löwdin's projections, Sn's valence shell holds 1.80 s and 0.99 p electrons, of which the p orbital along the axis of Vzz holds 0.34 electrons, and the two across it 0.32 each on average. These counts move charge from anions to cations, so they compare only between sites with like neighbours, and to about 0.03 electron. In our tests an imbalance of under 0.2 electron followed the gradient poorly. In a few test crystals an s electron was worth about +3.6 mm/s of shift, and a p electron −0.4."]}, "run_times": {"this_property": ["r²SCAN single point, 2 runs (15 atoms, spin-polarised): 20 s (36 k-points) and 57 s (144 k-points) on 4 vCPUs (Intel Xeon).", "r²SCAN single point with electric field gradients (15 atoms, 144 k-points, spin-polarised): 1.9 min on 4 vCPUs (Intel Xeon).", "r²SCAN single point (15 atoms, 144 k-points, spin-polarised): 2.2 min on 4 vCPUs (Intel Xeon).", "Together these used 21 vCPU-minutes."]}}